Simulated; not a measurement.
{"series": "Adatoms on α-quartz SiO₂(0001) with 9.7 geminal silanols per nm²", "what_changes": "the adatom", "about": "These values are gathered from the members' own records, and the series may have further members that aren't given here. A pair of members is compared in the methods that have both. The methods disagree on it if two put it in opposite orders, each by more than any stated margin, and it's otherwise too close to tell if one is within that margin. Signs are counted likewise. A percentage is null where the mean size is within the margin. Agreement between methods doesn't show that they're right.", "quantities": [{"quantity": "barrier for hopping, in the easiest direction, in eV", "methods_and_checks": ["Plane-wave PAW in the DFT code. Sites and paths were searched on a learned potential that was corrected to each member's first method, and were converged in every semilocal one, while any hybrid's values are single points. A barrier for hopping is the highest saddle on the lowest route that was found from the adatom's lowest site to a copy of it, less that site's energy. On flat faces, mostly of metals, r²SCAN+rVV10's barriers have a median error of 26% against 87 measurements, which misses our mark of 20%. Only 9 of them weren't on metals."], "members": [{"member": "Mg", "note": "Its own record lists a doubt, and the adatom is only metastable on the surface. The search's lowest site opens no bond of the surface's caps. A separate start, with the atom inside one of the surface's bonds to H, ended with one O–H bond open, 2.19 eV lower in r²SCAN+rVV10. So any barriers are those of a metastable adatom, and the barrier to that reaction wasn't calculated. Any adsorption energy in this series is that of the opened structure.", "r²SCAN+rVV10": 0.043, "rev-vdW-DF2": 0.028}, {"member": "Mn", "note": "Its own record lists a doubt, and the adatom is only metastable on the surface. The search's lowest site opens no bond of the surface's caps. A separate start, with the atom inside one of the surface's bonds to H, ended with one O–H bond open, 2.18 eV lower in r²SCAN+rVV10. So any barriers are those of a metastable adatom, and the barrier to that reaction wasn't calculated. Any adsorption energy in this series is that of the opened structure.", "r²SCAN+rVV10": 0.191, "HSE06": 0.057}, {"member": "Zn", "note": "Its own record lists a doubt, and the adatom is only metastable on the surface. The search's lowest site opens no bond of the surface's caps. A separate start, with the atom inside one of the surface's bonds to H, ended with one O–H bond open, 0.86 eV lower in r²SCAN+rVV10. So any barriers are those of a metastable adatom, and the barrier to that reaction wasn't calculated. Any adsorption energy in this series is that of the opened structure.", "r²SCAN+rVV10": 0.066, "rev-vdW-DF2": 0.035, "PBEsol": 0.022}, {"member": "Rh", "note": "Its own record lists a doubt. Its lowest site has opened a bond of the surface's caps.", "r²SCAN+rVV10": 1.415, "rev-vdW-DF2": 1.422, "PBEsol": 1.446, "HSE06": 1.515}, {"member": "In", "note": "Its own record lists a doubt, and the adatom is only metastable on the surface. The search's lowest site opens no bond of the surface's caps. A separate start, with the atom inside one of the surface's bonds to H, ended with one O–H bond open, 0.56 eV lower in r²SCAN+rVV10. So any barriers are those of a metastable adatom, and the barrier to that reaction wasn't calculated. Any adsorption energy in this series is that of the opened structure.", "r²SCAN+rVV10": 0.14, "rev-vdW-DF2": 0.134, "PBEsol": 0.206, "HSE06": 0.11}, {"member": "Sn", "note": "Its own record lists a doubt, and the adatom is only metastable on the surface. The search's lowest site opens no bond of the surface's caps. A separate start, with the atom inside one of the surface's bonds to H, ended with one O–H bond open, 1.75 eV lower in r²SCAN+rVV10. So any barriers are those of a metastable adatom, and the barrier to that reaction wasn't calculated. Any adsorption energy in this series is that of the opened structure.", "r²SCAN+rVV10": 0.299, "rev-vdW-DF2": 0.272, "PBEsol": 0.391, "HSE06": 0.267}, {"member": "Au", "note": "Its own record lists a doubt. The search's lowest site opens no bond of the surface's caps. A separate start, with the atom inside one of the surface's bonds to H, ended with one O–H bond open, 0.07 eV higher in r²SCAN+rVV10. That is only a local minimum, and other such structures, which can be far lower, weren't sought.", "r²SCAN+rVV10": 0.121, "rev-vdW-DF2": 0.103, "HSE06": 0.022}], "agreement": {"margin": 0.02, "all methods": {"on_each_member's_sign": {"agree": 7, "disagree": 0}, "on_each_pair's_order": {"agree": 16, "disagree": 1, "too_close_to_tell": 2}}, "rev-vdW-DF2 against r²SCAN+rVV10": {"on_each_member's_sign": {"agree": 6, "disagree": 0}, "on_each_pair's_order": {"agree": 13, "disagree": 0, "too_close_to_tell": 2}, "mean_difference": -0.015, "mean_absolute_difference_as_percent_of_the_mean_size": 5.0, "mean_absolute_difference_in_changes_between_members_as_percent_of_their_mean_size": 3.4}, "HSE06 against r²SCAN+rVV10": {"on_each_member's_sign": {"agree": 5, "disagree": 0}, "on_each_pair's_order": {"agree": 8, "disagree": 1, "too_close_to_tell": 1}, "mean_difference": -0.039, "mean_absolute_difference_as_percent_of_the_mean_size": 18.2, "mean_absolute_difference_in_changes_between_members_as_percent_of_their_mean_size": 19.5}, "PBEsol against r²SCAN+rVV10": {"on_each_member's_sign": {"agree": 4, "disagree": 0}, "on_each_pair's_order": {"agree": 6, "disagree": 0}, "mean_difference": 0.0362, "mean_absolute_difference_as_percent_of_the_mean_size": 12.1, "mean_absolute_difference_in_changes_between_members_as_percent_of_their_mean_size": 10.5}}}, {"quantity": "adsorption energy, in eV", "methods_and_checks": ["Plane-wave PAW in the DFT code. Sites and paths were searched on a learned potential that was corrected to each member's first method, and were converged in every semilocal one, while any hybrid's values are single points. An adsorption energy is from the clean slab and the free atom, and is negative where the atom binds. Against 26 measured adsorption energies of metal atoms, nearly all on metals, r²SCAN+rVV10's median error is 26% (0.53 eV; always guessing the measured median gives 15%), and it binds too strongly in 21. That misses our mark of 10%."], "members": [{"member": "Mg", "note": "Its own record lists a doubt, and the adatom is only metastable on the surface. The search's lowest site opens no bond of the surface's caps. A separate start, with the atom inside one of the surface's bonds to H, ended with one O–H bond open, 2.19 eV lower in r²SCAN+rVV10. So any barriers are those of a metastable adatom, and the barrier to that reaction wasn't calculated. Any adsorption energy in this series is that of the opened structure.", "r²SCAN+rVV10": -2.317, "rev-vdW-DF2": -1.98, "PBEsol": -1.919}, {"member": "Al", "note": "Its own record lists a doubt, and the adatom is only metastable on the surface. The search's lowest site has opened a bond of the surface's caps. A separate start, with the atom inside one of the surface's bonds to H, ended with one O–H bond open, 0.53 eV lower in r²SCAN+rVV10. So any barriers are those of a metastable adatom, and the barrier to that reaction wasn't calculated. Any adsorption energy in this series is that of the opened structure.", "r²SCAN+rVV10": -3.235, "rev-vdW-DF2": -2.835, "PBEsol": -2.832}, {"member": "Si", "note": "Its own record lists a doubt, and the adatom is only metastable on the surface. A rearranged structure has an adsorption energy of -5.93 eV in r²SCAN+rVV10. The search's lowest site opens no bond of the surface's caps. A separate start, with the atom inside one of the surface's bonds to H, ended with one O–H bond open, 2.73 eV lower in r²SCAN+rVV10. So any barriers are those of a metastable adatom, and the barrier to that reaction wasn't calculated. Any adsorption energy in this series is that of the opened structure.", "r²SCAN+rVV10": -3.617, "rev-vdW-DF2": -3.576, "PBEsol": -3.605}, {"member": "Ti", "note": "Its own record lists a doubt, and the adatom is only metastable on the surface. A rearranged structure has an adsorption energy of -6.21 eV in r²SCAN+rVV10. Its lowest site has opened a bond of the surface's caps.", "r²SCAN+rVV10": -3.775, "rev-vdW-DF2": -3.898, "PBEsol": -3.966, "HSE06+D3(BJ)": -3.763}, {"member": "Cr", "note": "Its own record lists a doubt, and the adatom is only metastable on the surface. The search's lowest site opens no bond of the surface's caps. A separate start, with the atom inside one of the surface's bonds to H, ended with one O–H bond open, 1.99 eV lower in r²SCAN+rVV10. So any barriers are those of a metastable adatom, and the barrier to that reaction wasn't calculated. Any adsorption energy in this series is that of the opened structure.", "r²SCAN+rVV10": -2.188, "rev-vdW-DF2": -2.14, "PBEsol": -2.259}, {"member": "Mn", "note": "Its own record lists a doubt, and the adatom is only metastable on the surface. The search's lowest site opens no bond of the surface's caps. A separate start, with the atom inside one of the surface's bonds to H, ended with one O–H bond open, 2.18 eV lower in r²SCAN+rVV10. So any barriers are those of a metastable adatom, and the barrier to that reaction wasn't calculated. Any adsorption energy in this series is that of the opened structure.", "r²SCAN+rVV10": -2.467, "rev-vdW-DF2": -2.164, "PBEsol": -2.329}, {"member": "Fe", "note": "Its own record lists a doubt, and the adatom is only metastable on the surface. A rearranged structure has an adsorption energy of -1.47 eV in r²SCAN+rVV10. The search's lowest site opens no bond of the surface's caps. A separate start, with the atom inside one of the surface's bonds to H, ended with one O–H bond open, 2.10 eV lower in r²SCAN+rVV10. So any barriers are those of a metastable adatom, and the barrier to that reaction wasn't calculated. Any adsorption energy in this series is that of the opened structure.", "r²SCAN+rVV10": -2.789, "rev-vdW-DF2": -2.421, "PBEsol": -2.597}, {"member": "Co", "note": "Its own record lists a doubt, and the adatom is only metastable on the surface. A rearranged structure has an adsorption energy of -1.50 eV in r²SCAN+rVV10. The search's lowest site opens no bond of the surface's caps. A separate start, with the atom inside one of the surface's bonds to H, ended with one O–H bond open, 1.61 eV lower in r²SCAN+rVV10. So any barriers are those of a metastable adatom, and the barrier to that reaction wasn't calculated. Any adsorption energy in this series is that of the opened structure.", "r²SCAN+rVV10": -2.48, "rev-vdW-DF2": -2.088, "PBEsol": -2.328}, {"member": "Ni", "note": "Its own record lists a doubt. Its lowest site has opened a bond of the surface's caps.", "r²SCAN+rVV10": -2.43, "rev-vdW-DF2": -2.432, "PBEsol": -2.904, "HSE06+D3(BJ)": -1.83}, {"member": "Cu", "note": "Its own record lists a doubt, and the adatom is only metastable on the surface. A rearranged structure has an adsorption energy of -1.47 eV in r²SCAN+rVV10. The search's lowest site opens no bond of the surface's caps. A separate start, with the atom inside one of the surface's bonds to H, ended with one O–H bond open, 0.90 eV lower in r²SCAN+rVV10. So any barriers are those of a metastable adatom, and the barrier to that reaction wasn't calculated. Any adsorption energy in this series is that of the opened structure.", "r²SCAN+rVV10": -1.467, "rev-vdW-DF2": -0.922, "PBEsol": -1.196}, {"member": "Zn", "note": "Its own record lists a doubt, and the adatom is only metastable on the surface. The search's lowest site opens no bond of the surface's caps. A separate start, with the atom inside one of the surface's bonds to H, ended with one O–H bond open, 0.86 eV lower in r²SCAN+rVV10. So any barriers are those of a metastable adatom, and the barrier to that reaction wasn't calculated. Any adsorption energy in this series is that of the opened structure.", "r²SCAN+rVV10": -1.012, "rev-vdW-DF2": -0.518, "PBEsol": -0.705}, {"member": "Ge", "note": "Its own record lists a doubt, and the adatom is only metastable on the surface. A rearranged structure has an adsorption energy of -3.28 eV in r²SCAN+rVV10. Its lowest site has opened a bond of the surface's caps.", "r²SCAN+rVV10": -2.743, "rev-vdW-DF2": -2.704, "PBEsol": -2.726, "HSE06+D3(BJ)": -2.623}, {"member": "Zr", "note": "Its own record lists a doubt, and the adatom is only metastable on the surface. A rearranged structure has an adsorption energy of -7.93 eV in r²SCAN+rVV10. Its lowest site has opened a bond of the surface's caps.", "r²SCAN+rVV10": -4.149, "rev-vdW-DF2": -4.257, "PBEsol": -4.361, "HSE06+D3(BJ)": -4.259}, {"member": "Nb", "note": "Its own record lists a doubt, and the adatom is only metastable on the surface. A rearranged structure has an adsorption energy of -5.53 eV in r²SCAN+rVV10. Its lowest site has opened a bond of the surface's caps.", "r²SCAN+rVV10": -3.56, "rev-vdW-DF2": -3.711, "PBEsol": -3.754, "HSE06+D3(BJ)": -3.548}, {"member": "Mo", "note": "Its own record lists a doubt, and the adatom is only metastable on the surface. A rearranged structure has an adsorption energy of -3.09 eV in r²SCAN+rVV10. Its lowest site has opened a bond of the surface's caps.", "r²SCAN+rVV10": -2.038, "rev-vdW-DF2": -2.182, "PBEsol": -2.298, "HSE06+D3(BJ)": -2.055}, {"member": "Ru", "note": "Its own record lists a doubt, and the adatom is only metastable on the surface. A rearranged structure has an adsorption energy of -2.71 eV in r²SCAN+rVV10. Its lowest site has opened a bond of the surface's caps.", "r²SCAN+rVV10": -2.185, "rev-vdW-DF2": -2.292, "PBEsol": -2.681, "HSE06+D3(BJ)": -1.954}, {"member": "Rh", "note": "Its own record lists a doubt. Its lowest site has opened a bond of the surface's caps.", "r²SCAN+rVV10": -2.309, "rev-vdW-DF2": -2.41, "PBEsol": -2.845, "HSE06+D3(BJ)": -1.888}, {"member": "Ag", "note": "Its own record lists a doubt. The search's lowest site opens no bond of the surface's caps. A separate start, with the atom inside one of the surface's bonds to H, ended with one O–H bond open, 0.55 eV higher in r²SCAN+rVV10. That is only a local minimum, and other such structures, which can be far lower, weren't sought.", "r²SCAN+rVV10": -0.268, "rev-vdW-DF2": -0.153, "HSE06+D3(BJ)": -0.23}, {"member": "In", "note": "Its own record lists a doubt, and the adatom is only metastable on the surface. The search's lowest site opens no bond of the surface's caps. A separate start, with the atom inside one of the surface's bonds to H, ended with one O–H bond open, 0.56 eV lower in r²SCAN+rVV10. So any barriers are those of a metastable adatom, and the barrier to that reaction wasn't calculated. Any adsorption energy in this series is that of the opened structure.", "r²SCAN+rVV10": -1.059, "rev-vdW-DF2": -0.743, "PBEsol": -0.794}, {"member": "Sn", "note": "Its own record lists a doubt, and the adatom is only metastable on the surface. The search's lowest site opens no bond of the surface's caps. A separate start, with the atom inside one of the surface's bonds to H, ended with one O–H bond open, 1.75 eV lower in r²SCAN+rVV10. So any barriers are those of a metastable adatom, and the barrier to that reaction wasn't calculated. Any adsorption energy in this series is that of the opened structure.", "r²SCAN+rVV10": -2.406, "rev-vdW-DF2": -2.379, "PBEsol": -2.349}, {"member": "Sb", "note": "Its own record lists a doubt, and the adatom is only metastable on the surface. The search's lowest site opens no bond of the surface's caps. A separate start, with the atom inside one of the surface's bonds to H, ended with one O–H bond open, 0.62 eV lower in r²SCAN+rVV10. So any barriers are those of a metastable adatom, and the barrier to that reaction wasn't calculated. Any adsorption energy in this series is that of the opened structure.", "r²SCAN+rVV10": -0.798, "rev-vdW-DF2": -0.935, "PBEsol": -0.843}, {"member": "Hf", "note": "Its own record lists a doubt, and the adatom is only metastable on the surface. A rearranged structure has an adsorption energy of -8.82 eV in r²SCAN+rVV10. The search's lowest site has opened a bond of the surface's caps. A separate start, with the atom inside one of the surface's bonds to H, ended with one O–H bond open, 0.59 eV lower in r²SCAN+rVV10. So any barriers are those of a metastable adatom, and the barrier to that reaction wasn't calculated. Any adsorption energy in this series is that of the opened structure.", "r²SCAN+rVV10": -4.536, "rev-vdW-DF2": -4.305, "PBEsol": -4.525}, {"member": "Ta", "note": "Its own record lists a doubt, and the adatom is only metastable on the surface. A rearranged structure has an adsorption energy of -6.95 eV in r²SCAN+rVV10. ", "r²SCAN+rVV10": -4.084, "rev-vdW-DF2": -3.879, "PBEsol": -4.221, "HSE06+D3(BJ)": -3.859}, {"member": "W", "note": "Its own record lists a doubt, and the adatom is only metastable on the surface. A rearranged structure has an adsorption energy of -4.89 eV in r²SCAN+rVV10. Its lowest site has opened a bond of the surface's caps.", "r²SCAN+rVV10": -2.851, "rev-vdW-DF2": -2.898, "PBEsol": -3.001, "HSE06+D3(BJ)": -2.791}, {"member": "Ir", "note": "Its own record lists a doubt, and the adatom is only metastable on the surface. A rearranged structure has an adsorption energy of -3.32 eV in r²SCAN+rVV10. Its lowest site has opened a bond of the surface's caps.", "r²SCAN+rVV10": -3.162, "rev-vdW-DF2": -3.291, "PBEsol": -3.819, "HSE06+D3(BJ)": -2.751}, {"member": "Au", "note": "Its own record lists a doubt. The search's lowest site opens no bond of the surface's caps. A separate start, with the atom inside one of the surface's bonds to H, ended with one O–H bond open, 0.07 eV higher in r²SCAN+rVV10. That is only a local minimum, and other such structures, which can be far lower, weren't sought.", "r²SCAN+rVV10": -0.43, "rev-vdW-DF2": -0.27, "PBEsol": -0.396, "HSE06+D3(BJ)": -0.211}], "agreement": {"margin": 0.02, "all methods": {"on_each_member's_sign": {"agree": 26, "disagree": 0}, "on_each_pair's_order": {"agree": 280, "disagree": 37, "too_close_to_tell": 8}}, "rev-vdW-DF2 against r²SCAN+rVV10": {"on_each_member's_sign": {"agree": 26, "disagree": 0}, "on_each_pair's_order": {"agree": 296, "disagree": 21, "too_close_to_tell": 8}, "mean_difference": 0.114, "mean_absolute_difference_as_percent_of_the_mean_size": 7.9, "mean_absolute_difference_in_changes_between_members_as_percent_of_their_mean_size": 19.5}, "PBEsol against r²SCAN+rVV10": {"on_each_member's_sign": {"agree": 25, "disagree": 0}, "on_each_pair's_order": {"agree": 268, "disagree": 27, "too_close_to_tell": 5}, "mean_difference": -0.0466, "mean_absolute_difference_as_percent_of_the_mean_size": 8.9, "mean_absolute_difference_in_changes_between_members_as_percent_of_their_mean_size": 27.1}, "HSE06+D3(BJ) against r²SCAN+rVV10": {"on_each_member's_sign": {"agree": 13, "disagree": 0}, "on_each_pair's_order": {"agree": 70, "disagree": 7, "too_close_to_tell": 1}, "mean_difference": 0.171, "mean_absolute_difference_as_percent_of_the_mean_size": 7.3, "mean_absolute_difference_in_changes_between_members_as_percent_of_their_mean_size": 16.9}}}, {"quantity": "barrier for hopping, in any other direction, in eV", "methods_and_checks": ["Plane-wave PAW in the DFT code. Sites and paths were searched on a learned potential that was corrected to each member's first method, and were converged in every semilocal one, while any hybrid's values are single points. A barrier for hopping is the highest saddle on the lowest route that was found from the adatom's lowest site to a copy of it, less that site's energy. On flat faces, mostly of metals, r²SCAN+rVV10's barriers have a median error of 26% against 87 measurements, which misses our mark of 20%. Only 9 of them weren't on metals."], "members": [{"member": "Cr", "note": "Its own record lists a doubt, and the adatom is only metastable on the surface. The search's lowest site opens no bond of the surface's caps. A separate start, with the atom inside one of the surface's bonds to H, ended with one O–H bond open, 1.99 eV lower in r²SCAN+rVV10. So any barriers are those of a metastable adatom, and the barrier to that reaction wasn't calculated. Any adsorption energy in this series is that of the opened structure.", "r²SCAN+rVV10": 0.052, "HSE06": 0.037}, {"member": "In", "note": "Its own record lists a doubt, and the adatom is only metastable on the surface. The search's lowest site opens no bond of the surface's caps. A separate start, with the atom inside one of the surface's bonds to H, ended with one O–H bond open, 0.56 eV lower in r²SCAN+rVV10. So any barriers are those of a metastable adatom, and the barrier to that reaction wasn't calculated. Any adsorption energy in this series is that of the opened structure.", "r²SCAN+rVV10": 0.196, "rev-vdW-DF2": 0.179, "PBEsol": 0.266, "HSE06": 0.16}, {"member": "Sn", "note": "Its own record lists a doubt, and the adatom is only metastable on the surface. The search's lowest site opens no bond of the surface's caps. A separate start, with the atom inside one of the surface's bonds to H, ended with one O–H bond open, 1.75 eV lower in r²SCAN+rVV10. So any barriers are those of a metastable adatom, and the barrier to that reaction wasn't calculated. Any adsorption energy in this series is that of the opened structure.", "r²SCAN+rVV10": 0.429, "PBEsol": 0.552, "HSE06": 0.372}, {"member": "Au", "note": "Its own record lists a doubt. The search's lowest site opens no bond of the surface's caps. A separate start, with the atom inside one of the surface's bonds to H, ended with one O–H bond open, 0.07 eV higher in r²SCAN+rVV10. That is only a local minimum, and other such structures, which can be far lower, weren't sought.", "r²SCAN+rVV10": 0.164, "rev-vdW-DF2": 0.11, "HSE06": 0.134}], "agreement": {"margin": 0.02, "all methods": {"on_each_member's_sign": {"agree": 4, "disagree": 0}, "on_each_pair's_order": {"agree": 6, "disagree": 0}}, "HSE06 against r²SCAN+rVV10": {"on_each_member's_sign": {"agree": 4, "disagree": 0}, "on_each_pair's_order": {"agree": 6, "disagree": 0}, "mean_difference": -0.0345, "mean_absolute_difference_as_percent_of_the_mean_size": 16.4, "mean_absolute_difference_in_changes_between_members_as_percent_of_their_mean_size": 11.3}, "rev-vdW-DF2 against r²SCAN+rVV10": {"on_each_member's_sign": {"agree": 2, "disagree": 0}, "on_each_pair's_order": {"agree": 1, "disagree": 0}, "mean_difference": -0.0355, "mean_absolute_difference_as_percent_of_the_mean_size": 19.7, "mean_absolute_difference_in_changes_between_members_as_percent_of_their_mean_size": 115.6}, "PBEsol against r²SCAN+rVV10": {"on_each_member's_sign": {"agree": 2, "disagree": 0}, "on_each_pair's_order": {"agree": 1, "disagree": 0}, "mean_difference": 0.0965, "mean_absolute_difference_as_percent_of_the_mean_size": 30.9, "mean_absolute_difference_in_changes_between_members_as_percent_of_their_mean_size": 22.7}}}]}